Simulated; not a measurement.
{"formula": "CaMnCoP2", "space_group": "I-4m2", "property": "magnetocrystalline anisotropy and orbital moments", "method": {"name": "r²SCAN with spin–orbit coupling, in the projected form, by second variation, summed by tetrahedra", "program": "dft", "known_error": "On 20 ferromagnetic metals in our tests, given their measured structures and orders, it had the measured easy direction for 16 and the anisotropy constant within a factor of two for 10, but another order can reverse its sign. r²SCAN has no unique form for spins that can tilt. On 60 random magnets with small cells, in the DFT code but with smearing, older PAW data and coarser k-meshes, the spin–orbit part in its multicollinear form, which we trust less, differed from the projected form's by a median of 21%, and had the other sign for 6. In the projected form, second variation came within 10% of self-consistent runs for 56 of the 58 of those that had both."}, "notes": ["In the calculated order, spins are opposed in all of the Co–Mn pairs at 2.67 Å and in none of the Co–Co pairs at 3.78 Å. The real crystal's pattern can be another.", "The anisotropy field is 2K/M, the magnetic hardness is √(K/μ₀M²), and the bound on the energy product is for a coercivity as large as that field.", "The anisotropy is for 0 K, and includes the dipolar energy. We haven't tested the orbital moments against measurements.", "The remaining notes are on the crystal's structure and ground state.", "r²SCAN puts the magnetic metals Cr, Fe and Co too low in energy beside many of their compounds, so one that has been made can seem unstable, most of all where that element is among its competing phases.", "r²SCAN can give a metal moments that are too large, or that the real one lacks, and can choose the wrong order."], "values": {"anisotropy_constant_MJ_per_m3": 0.22, "anisotropy_energy_meV_per_magnetic_atom": 0.054, "easy_axis": "c", "direction_is_clear_of_the_k_point_error": true, "anisotropy_field_T": 2.0, "magnetic_hardness_parameter": 1.92, "bound_on_the_energy_product_kJ_per_m3": 15, "spin_magnetisation_T": 0.27, "orbital_moments_μB": {"spins along c": {"Ca": -0.002, "Mn": 0.008, "Co": 0.059}, "spins along a": {"Ca": -0.001, "Mn": 0.02, "Co": 0.049}}}, "structure": {"cell": {"a": 3.782, "c": 11.282}, "sites": [["Ca", "2a", 0, 0, 0], ["Mn", "2c", 0, 0.5, 0.25], ["Co", "2d", 0, 0.5, 0.75], ["P", "4e", 0, 0, 0.362]], "relaxed_in": "r²SCAN", "starting_structure": "a calculated one from the Open Quantum Materials Database"}, "ground_state": {"method": "r²SCAN", "program": "dft", "energy_above_hull_meV_per_atom": 99, "magnetic_order": "ferrimagnetic"}, "notes_on_the_results": {"notes": ["Spin–orbit coupling is added to the collinear state by second variation. In r²SCAN the spin moments within atomic spheres are Ca 0.03, Mn 2.84, Co −1.17, P −0.07 μB. The magnetic atoms are taken to be those of Mn and Co.", "The easy axis is c. Spins at right angles to it, along a, cost 0.054 meV per magnetic atom more, so K = 0.215 MJ/m³, to within about 0.003 from the k-points and how they are summed.", "In meV per magnetic atom, the energy along a less that along c is made of +0.0375 from spin–orbit coupling in second variation with smearing, +0.0014 from removing the smearing and +0.0152 from the dipolar fields between the atoms (without a sample's shape). Half the change in each element's spin–orbit energy is Ca +0.0012, Mn +0.0959, Co −0.0537, P −0.0054. That splits what two elements cause together equally between them, and would add up to the first part if second order were exact.", "Orbital moments are means over a site's atoms, projected on orthogonalised (Löwdin) atomic orbitals, in second variation, and positive where parallel to the atom's spin.", "The dipolar part is summed over the spin density of the run without spin–orbit coupling. It leaves out each atom's field on itself, taking an atom to be all the points that lie nearest to it. With touching spheres as the atoms, it would be +0.0163 meV per magnetic atom, in place of +0.0152.", "In its projected form, r²SCAN sees the spin density only along the direction that is being tested, so a tilt of the spins away from that direction has no exchange field.", "The finest k-mesh has 4,096 points. The directions' energies are summed on it by tetrahedra, which have no smearing but converge more slowly with the k-mesh. The density, the spin and orbital moments and the elements' shares have a Gaussian smearing of 0.1 eV. The PAW data and the cutoff, of 561 eV, are the defaults of the DFT code."]}, "run_times": {"this_property": ["r²SCAN single point (5 atoms, 512 k-points, spin-polarised): 23 s on 4 vCPUs (Intel Xeon).", "NumPy and SciPy, dipolar sum over the spin density: 2 s on 4 vCPUs (Intel Xeon).", "r²SCAN single point with force-theorem magnetic anisotropy, continued from the converged state, 2 runs (5 atoms, 512 k-points, spin-polarised): 41 s and 2.0 min (4,096-point k-mesh for the non-self-consistent bands) on 4 vCPUs (Intel Xeon).", "Together these used 13 vCPU-minutes."]}}